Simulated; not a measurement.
{"formula": "AuIn5Se8", "space_group": "F-43m", "property": "lattice thermal conductivity", "of": {"temperature_K": 600}, "method": {"name": "the phonons' Boltzmann equation with three-phonon, four-phonon and isotope scattering but none by electrons, and wave-like tunnelling between branches, on forces from r²SCAN+rVV10", "program": "The DFT code, phono3py 4.13 and FourPhonon 1.3, with our own scripts for the force constants", "known_error": "In our tests near 300 K, some in PBEsol, crystals that were too anharmonic for this method or had imaginary modes came out at 0.3 to 4 times the measured value."}, "notes": ["The crystal is taken as perfectly ordered, and any mixing of its elements on one kind of site, as in a solid solution, would usually lower the conductivity, and greatly if their masses differ widely.", "An element's sites are numbered in the order in which the structure lists them.", "The supercells' electrons are smeared by 0.2 eV, which weakens any anomaly that comes from the Fermi surface.", "Wavevectors q are in the reciprocal axes of the conventional cell.", "The values leave out spin–orbit coupling."], "caution": "Some of these results are doubtful; see the notes after them.", "structure": {"cell": {"a": 11.337}, "sites": [["Au", "4a", 0, 0, 0], ["In", "4c", 0.25, 0.25, 0.25], ["In", "16e", 0.6309, 0.6309, 0.6309], ["Se", "16e", 0.3841, 0.3841, 0.3841], ["Se", "16e", 0.8693, 0.8693, 0.8693]], "relaxed_in": "r²SCAN+rVV10", "starting_structure": "a calculated one from the Alexandria database"}, "values": {"conductivity_W_per_m_K": null}, "ground_state": {"method": "r²SCAN+rVV10", "program": "dft", "energy_above_hull_meV_per_atom": 20, "magnetic_order": "none"}, "notes_on_the_results": {"notes": ["The conductivity isn't settled, since in displacements as large as thermal motion's at 600 K the cubic forces are 30.6% of the harmonic ones, and we trust force constants of the lattice at rest only up to 30%. The fitted force constants give no imaginary phonon.", "Its phonons' widths are on average 18.7% of their frequencies, counting none as over 100%, where we trust this perturbation theory only up to 8%. The solution itself came to 0.40 W/(m K), as a mean over directions. That and the figures below may be far off, and count as no values. In our tests, crystals that were too anharmonic mostly came out at 0.4 to 0.9 times their measured conductivities, but CuI at 4 times. The force constants were fitted to the forces in 56 randomly displaced supercells, without the long-range forces of Born charges, which need a gap.", "In r²SCAN+rVV10 the crystal has no gap, or one of under 0.1 eV. Heat that electrons carry, which is most of a good metal's, is left out, and so is their scattering of phonons. In our test, InAs, InSb and black phosphorus, whose calculated gaps are under 0.1 eV, came within 13% of their measured conductivities. Cu, TiC and θ-TaN came within 15% of the lattice's part in published calculations that have that scattering, but W was 4 times as high. Al was about 2 to 3.5 times as high as published even without it. TiN, HfN, TaC and NbC, which were checked for their high values, were 4 to 9 times as high as published lattice parts.", "The heat capacity is 1.58 MJ/(m³ K). In displacements as large as classical thermal motion's, the cubic forces are 31% of the harmonic ones. The strongest bonds set that figure, which says little of a loosely held atom. Over all the modes, most of which carry little heat, the phonons' widths are on average 18.7% of their frequencies. Four-phonon collisions make 33% of the scattering of those that carry the heat.", "Half of the heat is carried by phonons below 64 cm⁻¹, and nine tenths below 122, in a spectrum that reaches 233. Half is carried by free paths of over 1.1 nm, in modes that hold 1.9% of the heat capacity. Half is carried by phonons that are faster than 1.3 km/s, and half by those that live longer than 0.80 ps. These medians follow whichever modes still carry the heat, so more scattering can raise them.", "By frequency, in steps of 20 cm⁻¹ from zero, the shares of the heat are 19, 15, 12, 19, 15, 9, 4, 2 and 3%, with 3% above 180. By branch, counted from the lowest at each wavevector, the first 6 carry 11, 9, 11, 2, 1 and 2%, and the other 36 together 64%.", "These are the 8 modes with the largest shares of the heat on this mesh of 729 wavevectors, each with its number of equivalent wavevectors, its frequency, speed and lifetime, and their joint share: branch 3 at q = (1/9, 1/9, 1/9), ×8, 22 cm⁻¹, 3.6 km/s, 2.6 ps, 6.0%; branch 2 at q = (1/9, 1/9, 1/9), ×8, 8 cm⁻¹, 1.3 km/s, 16 ps, 4.7%; branch 1 at q = (1/9, 1/9, 1/9), ×8, 8 cm⁻¹, 1.3 km/s, 16 ps, 4.7%; branch 11 at q = (5/9, 1/3, 1/9), ×48, 73 cm⁻¹, 2.7 km/s, 0.80 ps, 3.6%; branch 11 at q = (4/9, 2/9, 2/9), ×24, 65 cm⁻¹, 3.3 km/s, 0.93 ps, 3.2%; branch 12 at q = (5/9, 1/3, 1/3), ×24, 84 cm⁻¹, 2.9 km/s, 0.80 ps, 2.1%; branch 11 at q = (5/9, 1/9, 1/9), ×24, 64 cm⁻¹, 2.2 km/s, 1.4 ps, 2.1%; branch 3 at q = (2/9, 0, 0), ×6, 22 cm⁻¹, 3.1 km/s, 1.6 ps, 1.9%. The modes nearest Γ also stand for the longer waves that the mesh misses, so their shares, and those of the lowest frequencies, depend on the mesh. The four-phonon rates are sampled at random, so the lifetime and share of a mode that is scattered mostly that way can be far off.", "It would be 25% higher without four-phonon scattering, the same with one isotope of each element, and 1% higher by relaxation times. Tunnelling between modes gives 67% of it, or 0.27 W/(m K), which is left out of the shares of the heat above. Our own correction for the longest sound waves, which phono3py's mesh samples poorly, gives 3% of the conductivity. In grains of 100 nm, whose walls scatter every phonon, it is 0.40 W/(m K), or 100% as much. That includes 0.27 W/(m K) of tunnelling, which was calculated again with the walls' scattering added to the modes' widths. Of the heat in those grains, tunnelling aside, half is carried below 64 cm⁻¹ and nine tenths below 124, and the lowest three branches carry 29%. Tunnelling isn't calculated again for the mean values without four-phonon scattering and with one isotope of each element, but is held at 0.27 W/(m K).", "By the fitted force constants, the lowest optical mode at Γ is 34 cm⁻¹, with 67% of its kinetic energy on In (67% on In2) and 33% on Se (26% on Se2); and the lowest mode of the waves that double the cell, at L, is 18 cm⁻¹, moving the atoms mostly across the wavevector, with 47% of its kinetic energy on Au, 28% on In (28% on In2) and 24% on Se (17% on Se2). Under 40 cm⁻¹ the fit can be off by tens of cm⁻¹, and can hide a weak instability. A mode can be low because its atoms are heavy, so these shares needn't show which atom is held most loosely.", "At 600 K its phonons are strongly damped. Heat then also shifts their frequencies, which is left out, and can change the value by a third or more.", "A separate calculation of its harmonic spectrum, by frozen waves, found no imaginary mode at its own wavevectors.", "The remaining notes are on the crystal's structure and ground state.", "The ground state's bands, in r²SCAN+rVV10, touch or overlap only slightly, and that functional can close a real gap.", "Spin–orbit coupling takes the ground state's density of states at the Fermi level from 0.04 to 0.01 per eV per atom."]}, "run_times": {"this_property": ["Drawing of randomly displaced supercells: 1 s on 4 vCPUs (AMD EPYC).", "r²SCAN+rVV10 single point, 60 runs: from 15 s (42 atoms, 18 k-points) to 3.2 min (70 atoms, 3×3×3 k-mesh) on 16 vCPUs, summing to 58 min.", "phono3py and FourPhonon, phonon Boltzmann transport with three-phonon scattering and randomly sampled four-phonon processes, after a fit of force constants to given forces (14 atoms, 729 three-phonon q-points): 90 s on 16 vCPUs (AMD EPYC).", "Together these used 16 vCPU-hours."]}}